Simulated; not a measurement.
{"formula": "V2C", "space_group": "Pbcn", "property": "sound speeds, the Debye temperature, and rough estimates of the thermal conductivity", "method": {"name": "Christoffel's equation for sound, starting from the crystal as relaxed in optB86b-vdW", "program": "VASP 6.6.1", "run_in": "optB86b-vdW", "by_quantity": ["Debye temperature, longitudinal speed of sound, transverse speed of sound: optB86b-vdW, from the elastic constants"], "in_general": "The elastic constants, from strained cells in the ground state's own method, give the speeds and the Debye temperature. Cahill's model gives the conductivity of a glass, and Slack's formula a rough one for the crystal, with no scattering calculated and the anharmonicity guessed from Poisson's ratio. In our test on 51 measured crystals, with r²SCAN's elastic constants, Slack's was typically off by a factor of 2.6, either way. The ground state's own program gives the stresses. Our own scripts fit the elastic constants to them, and apply the published formulas."}, "values": {"longitudinal_sound_speed_of_a_polycrystal_in_km/s": 8.42, "shear_sound_speed_of_a_polycrystal_in_km/s": 4.56, "Debye_mean_of_the_sound_speeds_in_km/s": 5.09, "highest_sound_speed_in_any_direction_in_km/s": 8.63, "lowest_sound_speed_in_any_direction_in_km/s": 4.15, "acoustic_impedance_of_a_polycrystal_in_MRayl": 49.3, "Debye_temperature_from_the_elastic_constants_in_K": 686, "least_lattice_thermal_conductivity_at_300_K_by_Cahill's_model_in_W/(m_K)": 1.46, "lattice_thermal_conductivity_at_300_K_by_Slack's_formula_in_W/(m_K)": null}, "structure": {"cell": {"a": 4.519, "b": 5.717, "c": 5.006}, "sites": [["V", "8d", 0.2438, 0.1176, 0.0762], ["C", "4c", 0, 0.3737, 0.25]], "relaxed_in": "optB86b-vdW", "starting_structure": "a measured one from the Crystallography Open Database"}, "notes_on_the_results": {"notes": ["Sound, from the elastic constants by VASP's optB86b-vdW: in a polycrystal 8.42 km/s lengthwise and 4.56 in shear, from a bulk modulus of 253 GPa, a shear modulus of 122 GPa and a density of 5.85 g/cm³. Its acoustic impedance is 49.3 MRayl.", "The three waves' speeds in km/s are 8.43, 4.85 and 4.68 along a; 8.15, 4.85 and 4.44 along b; 8.53, 4.68 and 4.44 along c. Over all directions they range from 4.15 to 8.63.", "Debye temperature: 686 K, from a mean speed of 5.09 km/s, which is over the single crystal's directions and weights the slowest waves most.", "Cahill's model gives 1.46 W/(m K) at 300 K for the conductivity that its lattice would have as a glass, which is roughly the least that it could have.", "In optB86b-vdW it is a metal, whose electrons carry and scatter heat, so Slack's estimate is left out."]}, "run_times": {"this_calculation": ["The learned potential PET-OMat, finite-difference Hessian to precondition DFT's relaxation, 6 runs (12 atoms): 9 to 31 s each on 4 vCPUs, summing to 2.2 min.", "VASP, optB86b-vdW relaxation in a fixed cell for the elastic constants, 6 runs (12 atoms, 1,560 k-points): from 24 min to 46 min (both of those: 3 steps) on 16 vCPUs, summing to 3.4 h.", "Together these used 54 vCPU-hours."]}}